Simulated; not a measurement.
{"formula": "FeSi", "space_group": "P2_13", "property": "the electronic and static permittivities, Born charges and optical vibrations at Γ", "method": {"name": "the dielectric response, starting from the crystal as relaxed in BLYP", "program": "our DFT code", "as_run": ["Our DFT code calculated the response to a field and the vibrations at Γ by perturbation theory in BLYP, for the relaxed crystal. The k-mesh may be coarse for the vibrations. It wasn't refined further, since a small error in their forces would change the static permittivity by under 4%."], "in_general": "Perturbation theory gives the electronic permittivity and, except in most magnets, the Born charges. Where it can't take the ground state's functional, another stands in. Harmonic vibrations give the ions' part. Against measurements, r²SCAN's electronic permittivity was typically 5% off (HSE06's 2%), at worst 31% high or 66% low, and the top frequency 3%. Across 120 crystals, r²SCAN's static permittivity was typically 4% off below 20, and 21% above. Our DFT code gives the electrons' response and force constants. A repeat uses VASP. Our own scripts take slopes where runs give only forces or Berry phases, impose symmetry and sum rules, find the modes, and apply Gonze and Lee's formulas.", "caveats": ["In our tests r²SCAN's ε∞ was 7% above measurement in GaAs, but 29% in Cu₂O, whose band edge has d states."]}, "notes": ["Our DFT code calculated the response to a field and the vibrations at Γ by perturbation theory in BLYP, for the relaxed crystal. The k-mesh may be coarse for the vibrations. It wasn't refined further, since a small error in their forces would change the static permittivity by under 4%."], "caution": "Some of these results are doubtful; see the notes after them.", "values": {"electronic_permittivity": null, "static_permittivity": null, "refractive_index": null, "birefringence": null, "lowest_optical_vibration_at_Γ_in_cm⁻¹": null, "highest_vibration_at_Γ_without_the_longitudinal_shift_in_cm⁻¹": null, "highest_vibration_at_Γ_with_the_longitudinal_shift_in_cm⁻¹": null}, "structure": {"cell": {"a": 4.52}, "sites": [["Fe", "4a", 0.1191, 0.1191, 0.1191], ["Si", "4a", 0.4118, 0.4118, 0.4118]], "relaxed_in": "BLYP", "starting_structure": "a calculated one from the Materials Project"}, "notes_on_the_results": {"notes": ["This tool's values are printed only as calculated, and are too unsure to count as results. In BLYP the least direct gap is only 0.21 eV, which is under the limit that we set for relying on the response to a field.", "Electronic permittivity ε∞, with the ions held: 53.09. Well below the gap and above the vibrations, the mean gives a refractive index of 7.286. In BLYP, whose gaps are usually too narrow, the least direct gap is only 0.21 eV, so the index and the figures that follow from it may be too large. In our tests r²SCAN's ε∞ was 7% above measurement in GaAs, but 29% in Cu₂O, whose band edge has d states.", "Born charges in e, as means over directions: Fe −4.26 (principal values −4.69, −4.69 and −3.39), Si +4.26.", "Static permittivity, with the ions free and the cell held: 74.0. Of the 20.9 that the ions add to the mean, 10.0 comes from the vibration at 309 cm⁻¹ (kinetic energy 50% Fe and 50% Si), 4.22 from that at 211 cm⁻¹ (63% Fe and 37% Si) and 3.43 from that at 328 cm⁻¹ (58% Si and 42% Fe). The polar vibrations' mean frequency, weighted by what each adds and taken over inverse squares, is 289 cm⁻¹.", "Optical vibrations at Γ, without the longitudinal shift, in cm⁻¹: 195 (×2), 208, 211* (×3), 283* (×3), 309* (×3), 310 (×2), 328* (×3), 374, 432* (×3). Those marked * are infrared-active. The lowest one's kinetic energy is 53% Fe and 47% Si, and the highest one's 82% Si and 18% Fe. With the field that a long polar wave brings, the highest frequency in any direction is 448 cm⁻¹."], "on_the_method": {"caveats": ["This tool's values are printed only as calculated, and are too unsure to count as results.", "In BLYP, whose gaps are usually too narrow, the least direct gap is only 0.21 eV, so the index and the figures that follow from it may be too large."]}}, "run_times": {"this_calculation": ["Our DFT code, BLYP DFPT Γ-point phonons, permittivity and Born charges with their ground state (8 atoms, 432 k-points, 432-point k-mesh for the field's response in a reduced basis): 1.7 min on 16 vCPUs (AMD EPYC)."]}}